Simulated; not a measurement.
{"formula": "Sr2ScAg3Sn4", "space_group": "P-4m2", "property": "Bader charges", "method": {"name": "r²SCAN, with Bader's analysis of the density", "program": "our DFT code", "known_error": "In our tests on over 100 crystals, our DFT code's and VASP's mean charges of an element differed by 0.01 e in the median, and by about 0.3 e at most, in perchlorates, where our DFT code's match a calculation with all the electrons."}, "notes": ["Sites are numbered by element in the order of the structure's list, and are given only where an element's atoms differ by 0.05 e or more.", "A Bader charge is not an oxidation state: in a salt it's usually smaller, and in an alloy it also counts how the atoms share the space.", "Our own script averages the atoms' charges, and gives any maximum of the density on a bond between two like atoms of a non-metal or metalloid to those atoms.", "Electrons between the atoms, as in an electride, count as an atom's unless the density has a maximum there.", "The values leave out spin–orbit coupling."], "structure": {"cell": {"a": 4.573, "c": 12.522}, "sites": [["Sr", "2g", 0, 0.5, 0.254], ["Sc", "1a", 0, 0, 0], ["Ag", "1b", 0.5, 0.5, 0], ["Ag", "2g", 0, 0.5, 0.6403], ["Sn", "1c", 0.5, 0.5, 0.5], ["Sn", "1d", 0, 0, 0.5], ["Sn", "2g", 0, 0.5, 0.8585]], "relaxed_in": "r²SCAN", "starting_structure": "a calculated one from the Alexandria database"}, "values": {"mean_charges_e": {"Sr": 1.42, "Sc": 1.49, "Ag": -0.61, "Sn": -0.63}, "charges_of_unlike_sites_e": {"Sn1": -0.12, "Sn2": -0.11, "Sn3": -1.14}, "mean_basin_volumes_Å3": {"Sr": 21.0, "Sc": 13.4, "Ag": 26.0, "Sn": 32.1}}, "ground_state": {"method": "r²SCAN", "program": "our DFT code", "energy_above_hull_meV_per_atom": 36, "magnetic_order": "none"}, "run_times": {"this_property": ["Our DFT code, r²SCAN single point with Bader charges (10 atoms, 324 k-points): 59 s on 4 vCPUs (Intel Xeon)."]}}